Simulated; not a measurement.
{"material": "amorphous Al₀.₇Y₀.₃O₁.₅ on Si", "family": "amorphous insulators on silicon, germanium and other cubic channels", "design": {"channel": "Si", "host": "Al", "guest": "Y", "share": 0.3, "nitrogen": 0}, "what": "band alignment of amorphous Al₀.₇Y₀.₃O₁.₅ and Si(001), as the mean of 10 stacks", "method": "A stack is periodic, with two abrupt interfaces on Si(001), and has no native oxide, interlayer or hydrogen. No fixed charge is added. The insulator has just enough extra anions to take the electrons of the faces' cut bonds. The insulator was melted and quenched between the faces by the learned potential PET-MAD, with every mass set to 25 u, under restraints that keep the channel whole, its back bonds free of anions, the anions apart and the film unpolarised. Then r²SCAN relaxed it for up to about eight steps at one k-point, with the channel's inner planes held, and lined up the two sides by the potentials at their atoms. The insulator's edges are medians over 6 cells of the glass alone, which PET-MAD quenched and r²SCAN relaxed. They are from PBE0 with 1/ε∞ of exact exchange, in one snapshot of PET-MAD's zero-point and 300 K vibrations. The channel's edges are HSE06's at r²SCAN's lattice, with the valence edge raised as spin–orbit coupling raises r²SCAN's. The code is our DFT code, but for the channel's lattice and spin–orbit shift and the glass's ε∞, which are VASP's. VASP is version 6.6.1, in our patched build r9 for the channel, and our patched build r10 for the permittivity. Stacks and cells of the glass are tested by their structures, with limits of our own, and those that fail are left out of the means. A stack fails if no chain of bonds leads through its insulator, if it holds a molecule of N₂, or if it partly crystallised. A cell of the glass fails for either of the last two reasons, and also counts as partly crystallised if neighbouring cations' bond-order vectors q₆ overlap by over 0.5 on average. One with a bond between two anions is also run in r²SCAN on 2×2×2 k-points, and fails unless it has a gap of at least 0.5 eV there. Any that fail several tests are counted under only one. The method's own check against measurements was made without these tests. PET-MAD gives forces in two ways, as the gradient of its energy and by a quicker direct prediction, which needn't agree with it. The glass alone was quenched with the gradient. The stacks, and the glasses in the method's own check against measurements, were quenched with the direct forces. On average, the middles of the stacks' films are 91% as dense as the glass. The optical permittivity is from r²SCAN in VASP.", "check_against_measurements": {"summary": "This method failed its check, against internal photoemission from one group on 12 channels and photoemission from seven groups on silicon. Between channels, a change in the insulator's conduction edge over the channel's valence edge was 0.68 eV off (root mean square), where 0.5 was allowed and predicting no change gives 0.70. A change of insulator was 0.69 eV off for electrons, against 0.64, and 0.87 for holes, against 0.92. Without silica, both were about twice as far off as predicting no change. Against internal photoemission, the conduction edges of insulators other than silica lay 0.5 eV too low on silicon, on average, and 0.5 eV too high on germanium. Barriers for holes were 0.7 eV too high on average, and Al₂O₃'s and HfO₂'s on silicon 0.9 to 2.3 eV too high. Nine of the alloy channels weren't compared, SiGe among them. The channel's gap, which the barrier for electrons subtracts, is unchecked, as are the density, the permittivity and the bonds.", "properties": {}}, "caveats": ["The potential feels no long-range field, and it sets where the ions near the interface end up, and so the interface's dipole. Melting eight pairs again in r²SCAN moved their mean barriers by up to 0.7 eV, and the standard errors leave that out.", "A stack has a gap if r²SCAN gives it over 0.3 eV at its one k-point. The others are averaged in, and the mean is unsound if they are the majority.", "By our own rule, a cell is partly crystallised if its cations' strongest Bragg peak is over half a perfect crystal's. Glassy ones have 0.15 to 0.4 of it, and some lie between.", "The hybrid's gaps of these glasses can miss those of real films by about 2 eV either way. Silica's is 9.9 eV against a measured 8.9 (Afanas'ev and Stesmans, 2000)."], "why_null": "On silicon, melts by this potential put the conduction edges of Al₂O₃, AlN and ZrO₂ 0.9 to 1.7 eV below those from internal photoemission, so such melts' barriers are left null where the cations are mostly Al or mostly Zr.", "against_photoemission": "This very pair wasn't compared. In the check's Al₂O₃ on Si, the insulator's conduction edge over the channel's valence edge is 1.37 eV below the median of 4 series of measurements (whose values span 0.6 eV), and the barrier for holes is 1.87 eV above the median of 6 series of measurements (whose values span 1.0 eV). This design may miss by another amount.", "percent_of_stacks_with_a_gap": 100.0, "channel_gap_ev": 1.117, "values": {"electron_barrier_ev": null, "hole_barrier_ev": null, "insulator_gap_ev": 6.597, "density_g_cm3": 3.71, "optical_permittivity": 3.046}, "standard_errors_of_sampling": {"electron_barrier_ev": null, "hole_barrier_ev": null, "insulator_gap_ev": 0.047, "density_g_cm3": 0.049, "optical_permittivity": 0.028}, "standard_deviation_between_stacks_ev": 0.311, "with_the_glass_edges_from": {"r2scan": {"electron_barrier_ev": null, "hole_barrier_ev": null}, "hse06": {"electron_barrier_ev": null, "hole_barrier_ev": null}, "dielectric_dependent_pbe0_at_rest": {"electron_barrier_ev": null, "hole_barrier_ev": null}}, "tests_of_the_structures": {"stacks": {"calculated": 10, "passed": 10}, "cells_of_the_glass": {"calculated": 6, "passed": 6}}, "definitions": "The barrier for holes is the channel's valence edge less the insulator's, and that for electrons is the insulator's conduction edge less the channel's. By our own rule, the glass's valence edge passes over one filled level for every 20 anions, which in oxides usually puts it 0.2 to 0.7 eV under the highest, and with nitrogen can put it further. Its conduction edge passes over up to as many empty levels that are spread over fewer than ten atoms.", "run_times": ["r²SCAN and HSE06 on the channel's crystal in our DFT code (8 atoms): 26 s on 16 vCPUs (Intel Xeon).", "melt and quench of the insulator on the channel with PET-MAD, 10 runs (229 atoms): 695 to 1,360 s each on 16 vCPUs (AMD EPYC, Intel Xeon).", "r²SCAN relaxation of the stack in our DFT code, 10 runs (229 atoms): 89 to 233 s each on 16 vCPUs (AMD EPYC, Intel Xeon).", "melt, quench and vibrations of the glass with PET-MAD, on its energy's gradient, 6 runs (115 atoms): 2,266 to 3,329 s each on 4 vCPUs (AMD EPYC, Intel Xeon).", "r²SCAN relaxation of the glass in our DFT code, 6 runs (115 atoms): 130 to 375 s each on 16 vCPUs (Intel Xeon).", "levels of the glass in our DFT code, once with HSE06 and twice with dielectric-dependent PBE0, 6 runs (115 atoms): 246 to 623 s each on 16 vCPUs (Intel Xeon)."]}